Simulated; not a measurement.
{"formula": "SrCl2", "space_group": "Fm-3m", "property": "relaxed structure and ground state", "method": {"name": "PBE", "program": "VASP 6.6.1", "in_general": "The crystal is relaxed with density functional theory in VASP, a plane-wave PAW code, using PBE, a GGA functional, with spin. DFT starts from a learned potential's guess (PET-MAD or PET-OMat) where that lies near the starting structure, and from the starting structure too where the guess goes far. A few collinear magnetic orders are tried wherever a moment survives, and the relaxation keeps the starting symmetry unless such an order lowers it. All this is at 0 K, for perfectly ordered crystals, without zero-point energy, spin–orbit coupling, a Hubbard U or long-range dispersion forces. VASP gives the energies, forces and stresses, and our own optimiser moves the atoms and the cell, with the stress corrected for the finite cutoff."}, "structure": {"cell": {"a": 7.036}, "sites": [["Sr", "4a", 0, 0, 0], ["Cl", "8c", 0.25, 0.25, 0.25]], "relaxed_in": "PBE", "starting_structure": "a measured one from the Crystallography Open Database", "before_relaxation": {"space_group": "Fm-3m", "cell": {"a": 6.971}, "sites": [["Sr", "4a", 0, 0, 0], ["Cl", "8c", 0.25, 0.25, 0.25]]}}, "values": {"volume_Å3_per_atom": 29.02, "density_g_per_cm3": 3.02, "formation_energy_eV_per_atom": -2.53, "band_gap_eV": 5.24, "least_direct_gap_eV": 5.52, "magnetic_order": "none"}, "measured": ["Measured at an unlisted temperature: a = 6.971 Å (Brauer and Müller, Zeitschrift für anorganische und allgemeine Chemie 295, 218, 1958; COD 1541509). The relaxed volume is 2.8% larger."], "notes_on_the_results": {"notes": ["Relaxed SrCl₂: space group Fm-3m, 3 atoms in the primitive cell, 29.02 Å³ per atom, 3.02 g/cm³", "Neighbours: Sr has 8 Cl at 3.05 Å [SrCl₈ cube]. Cl has 4 Sr at 3.05 Å.", "Formation energy: −2.530 eV per atom, from fcc Sr (space group Fm-3m) and Cl₂ molecules.", "Magnetism: no moments survive from a start with parallel spins.", "Band gap (PBE): 5.24 eV, indirect, from X to Γ. The least direct gap is 5.52 eV, at X."]}, "run_times": {"this_calculation": ["VASP, PBE single point, 2 runs (3 atoms): 9 s (4×4×4 k-mesh, spin-polarised, light settings) and 13 s (6×6×6 k-mesh) on 16 vCPUs (AMD EPYC).", "The learned potential PET-OMat, finite-difference Hessian to precondition DFT's relaxation (3 atoms): 8 s on 4 vCPUs (AMD EPYC).", "VASP, PBE relaxation (3 atoms, 4×4×4 k-mesh, 2 steps): 9 s on 16 vCPUs (AMD EPYC).", "VASP, PBE single point with band energies (3 atoms, 5×5×5 k-mesh, bands at 65 k-points): 16 s on 16 vCPUs (Intel Xeon).", "Together these used 13 vCPU-minutes."]}}